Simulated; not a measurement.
{"property": "migration barrier, by several methods", "host": "ZrO2", "host_structure": "monoclinic", "defect": "interstitial Mo", "charge": 2, "unpaired_electrons": 2, "definition": "The highest point of the lowest path that was found on which the guest can travel without end in at least one direction, counted from the defect's lowest form (a form is a relaxed local minimum), at a fixed charge and spin. As for diffusion in equilibrium, the path needn't pass through that form, though a guest that starts there has to get out of it first. The guest may take a host atom's site while that atom stays beside it (within 3.3 Å for the lowest form, unless the path has a lower one, and about 4.7 Å on the way, or 0.3 Å more in the larger cell). It leaves out the energy to form the defect, and any trapping at others. That path is r²SCAN's, for travel along [1 0 1]. A rough first look in r²SCAN tried the charges +6, +5, +4, +3 and +2. This one was taken as the lowest of those over part of the gap. It needn't be the stable one at a given Fermi level.", "in_every_method": "The structures are r²SCAN's, in fixed supercells on the host's r²SCAN lattice, and the other methods' values are at those. A method shares the doubts of those that it builds on. There is no zero-point, thermal or spin–orbit term, and the two functionals have no added dispersion term. The number of unpaired electrons is held. A charged cell has a uniform background, and no correction, which would nearly cancel in a barrier.", "check_against_measurements": "The only measured barriers of interstitials in oxides were of H, Li and He in TiO₂, SnO₂ and In₂O₃. The methods agreed far better with each other than with those. The search can miss a lower form or path, which no later method would mend, and a measured barrier can include trapping or be along a harder direction.", "methods": [{"method": "r²SCAN", "program": "dft", "how": "Plane-wave PAW DFT, on the host's r²SCAN lattice, with the supercell fixed and all atoms free. Forms were relaxed from many starts and joined by climbing-image elastic bands, in r²SCAN at 420 eV, in 96 sites with one mean-value k-point. The search then went on from its low forms and hops in 240 sites with the Γ point. In all it took 487 relaxations and 366 bands in r²SCAN. r²SCAN's barrier is from single points on the deciding structures, at 520 eV with one mean-value k-point. Those runs were made earlier, and aren't among the times below.", "known_error": "It missed 5 measured barriers in oxides by 0.42 eV on average (at worst 1.16 too low).", "doubts": ["Some of these results are doubtful; see the notes after them."], "barrier_eV": 2.56, "notes_on_the_results": {"doubts": ["In HSE06 the form with 0 unpaired electrons is 0.13 eV lower, and its own barrier is 3.35 eV. That was in the earlier runs, in which HSE06 also relaxed the structures."]}}, {"method": "HSE06", "program": "dft", "how": "r²SCAN's value, plus the change from r²SCAN to HSE06 in self-consistent single points, in 96 sites at 520 eV with one mean-value k-point.", "known_error": "It missed 5 measured barriers in oxides by 0.44 eV on average (at worst 1.17 too low).", "barrier_eV": 2.5}, {"method": "RPA+ on r²SCAN's orbitals", "program": "dft", "how": "r²SCAN's value, plus the change from r²SCAN to exact exchange with random-phase correlation and a local short-range correction, evaluated once on r²SCAN's orbitals. That is for the whole cell of 96 sites at 500 eV, without the cores' correlation, at the one k-point (½, ½, 0).", "known_error": "It missed 5 measured barriers in oxides by 0.47 eV on average (at worst 1.16 too low). Another k-point moved its change by up to 0.24 eV in a test with a small gap, and by 0.03 or less in four others.", "barrier_eV": 2.73, "each_run_with_its_scf": ["45.5 minutes on 32 vCPUs, with 33 GiB", "41.5 minutes on 32 vCPUs, with 33 GiB"]}, {"method": "RPA+ on HSE06's orbitals", "program": "dft", "how": "HSE06's value, plus the change from HSE06 to exact exchange with random-phase correlation and a local short-range correction, evaluated once on HSE06's orbitals. That is for the whole cell of 96 sites at 500 eV, without the cores' correlation, at the one k-point (½, ½, 0).", "known_error": "It missed 5 measured barriers in oxides by 0.47 eV on average (at worst 1.16 too low). Other k-points moved its change by up to 0.05 eV in five hops in Si and Ge.", "barrier_eV": 2.74, "each_run_with_its_scf": ["71.1 minutes on 60 vCPUs, with 47 GiB", "48.6 minutes on 60 vCPUs, with 47 GiB"]}, {"method": "CCSD(T) embedded in RPA+", "program": "dft", "how": "The value in RPA+ on HSE06's orbitals, plus the change when coupled cluster with singles, doubles and perturbative triples replaces it for a region around the defect, in the same cell and at the same k-point. It keeps about 8 to 11 virtual natural orbitals for each occupied one, with an MP2 correction for more. The rest of the crystal stays in RPA+.", "known_error": "It missed 5 measured barriers in oxides by 0.46 eV on average (at worst 1.13 too low). A larger region or more virtual orbitals moved it by up to 0.03 eV in five simple closed-shell hops.", "why_null": "It wasn't run, since a region of whole shells, with all the nearest neighbours of the atoms that change, would have over about 33 occupied orbitals, the limit that was set for these machines' memory.", "barrier_eV": null}], "structures": {"about": "r²SCAN's places in the smaller cell, in Å, of the atoms near the change, at the minimum and then at the saddle, where like atoms are paired by nearness. The saddle needn't lie beside the minimum, so the arrows needn't show a single hop, and an atom's periodic image may be nearer to the guest than the place that is shown.", "unit_cell_ang": [[5.154, 0.0, 0.0], [0.0, 5.226, 0.0], [-0.872, 0.0, 5.259]], "supercell_ang": [[-1.744, 0.0, 10.518], [9.436, 0.0, 5.259], [-0.872, 10.451, 5.259]], "atoms": ["Mo 0.00 0.00 0.00 → -1.93 0.11 -1.36", "Zr -3.46 0.18 -1.53 → -4.45 -0.06 -0.36", "O -5.23 -0.84 -1.79 → -5.35 -0.90 -1.85", "O -2.08 1.16 0.08 → -2.39 1.29 0.17", "O -1.88 1.34 -2.53 → -1.59 1.55 -2.71", "O -4.55 1.77 -0.82 → -4.66 1.87 -0.84", "O 0.03 0.89 1.85 → 0.06 0.88 1.85", "O -0.03 -0.89 -1.85 → -0.14 -0.85 -1.78", "O -2.39 -1.36 -2.71 → -2.28 -1.32 -2.81", "O -0.56 -1.79 0.90 → -0.50 -1.79 0.86", "O 0.56 1.79 -0.90 → 0.39 1.69 -0.80", "O -2.87 -1.30 -0.06 → -2.79 -1.32 -0.02", "O -5.66 -1.80 0.84 → -5.54 -1.60 0.71", "O -4.21 0.84 -3.47 → -4.21 0.89 -3.65", "O -5.01 0.79 1.76 → -5.02 0.77 1.60", "O 2.09 -1.16 -0.08 → 2.33 -1.23 -0.10", "Zr -1.89 -0.25 1.75 → -1.61 -0.25 1.66", "Zr 1.89 0.25 -1.75 → 1.68 0.24 -1.50", "Zr -1.31 -2.49 -1.10 → -1.22 -2.54 -1.07", "Zr -0.81 -0.21 -3.76 → -0.73 -0.21 -3.91", "Zr -1.25 2.86 -1.13 → -1.25 2.97 -1.11", "Zr 1.31 2.50 1.10 → 1.22 2.41 1.10", "Zr -3.92 2.41 1.11 → -3.92 2.56 1.16", "O 2.87 1.30 0.06 → 2.78 1.31 0.08", "Zr -6.76 -0.22 1.47 → -6.97 -0.22 1.60", "Zr -6.39 -2.40 -1.11 → -6.48 -2.48 -1.12", "Zr -3.92 -2.86 1.11 → -3.89 -2.91 1.14", "O -7.45 1.26 0.06 → -7.44 1.24 0.10"]}, "run_times": ["r²SCAN single point, in the DFT code, 2 runs (97 atoms): 19 to 25 s each on 16 vCPUs (AMD EPYC).", "HSE06 single point, in the DFT code, 2 runs (97 atoms): 203 to 211 s each on 16 vCPUs (AMD EPYC).", "RPA+ single point on r²SCAN's orbitals, in the DFT code, 2 runs (97 atoms): 2,494 to 2,730 s each on 32 vCPUs (AMD EPYC).", "RPA+ single point on HSE06's orbitals, in the DFT code, 2 runs (97 atoms): 2,916 to 4,267 s each on 60 vCPUs (Intel Xeon)."]}